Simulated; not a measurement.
{"formula": "Ca8PN4", "space_group": "F-43m", "property": "relaxed structure and formation energy", "method": {"name": "r²SCAN", "program": "dft", "known_error": "On compounds other than oxides and halides in our tests, it missed measured formation enthalpies by 0.06 eV per atom and volumes by 1.6% on average. Its competing phases and elements may have used any of our builds. Put on one zero, their energies agreed within 0.13 meV per atom in nine of ten, but about one magnetic run in fifty ended in another state."}, "notes": ["A learned potential took the relaxation's first steps, and DFT finished it. No distortion of lower symmetry was looked for, except any that an order of spins or orbitals brings, so the crystal may be unstable against one.", "A label such as Ca1 counts that element's sites, in the structure's order.", "The formation energy is relative to fcc Ca, black P (measured enthalpies usually start from red P or else from white P, which lies higher) and N₂ molecules.", "Our list of phases has no other structure of this formula, so none was compared.", "Its gap is called direct or indirect in the zone of the magnetic cell, which is twice as large as the crystal's primitive cell and folds its bands.", "r²SCAN can choose the wrong magnetic order, or give one to a crystal that really has none."], "values": {"formation_energy_eV_per_atom": -0.95, "energy_above_hull_meV_per_atom": 103, "cohesive_energy_eV_per_atom": 3.97, "band_gap_eV": 0.83, "gap_is_direct": false, "least_direct_gap_eV": 1.01, "density_g_per_cm3": 2.31, "volume_Å3_per_atom": 22.52, "magnetic_order": "antiferromagnetic", "kind_of_order_is_decided_in_this_method": true, "net_moment_μB_per_formula_unit": 0.0, "dimensions_of_bonding": 3, "is_polar": false, "nearest_neighbours_Å": {"Ca–N": 2.44, "Ca–P": 2.65}, "neighbours": {"Ca1": "3 N at 2.47 Å and 1 P at 2.65 Å [CaN₃P tetrahedron, angles 100 to 118°]", "Ca2": "3 N at 2.44 Å [CaN₃, with angles of 97°]", "P": "4 Ca at 2.65 Å", "N": "6 Ca (3 at 2.44 and 3 at 2.47 Å)"}, "shortest_distances_of_other_pairs_Å": {"Ca–Ca": 3.13}, "lowest_mixture_of_other_formulas": [{"formula": "Ca3N2", "space_group": "Ia-3", "share_of_atoms": 0.385, "formation_energy_eV_per_atom": -0.953, "structure_is_from": "the Materials Project"}, {"formula": "Ca3PN", "space_group": "Pnma", "share_of_atoms": 0.385, "formation_energy_eV_per_atom": -1.247, "structure_is_by_analogy": true}, {"formula": "Ca2N", "space_group": "R-3m", "share_of_atoms": 0.231, "formation_energy_eV_per_atom": -0.897, "structure_is_from": "the Materials Project"}], "energy_above_that_mixture_meV_per_atom": 103}, "structure": {"cell": {"a": 10.54}, "sites": [["Ca", "16e", 0.1452, 0.1452, 0.1452], ["Ca", "16e", 0.6073, 0.6073, 0.6073], ["P", "4a", 0, 0, 0], ["N", "16e", 0.3771, 0.3771, 0.3771]], "relaxed_in": "r²SCAN", "before_relaxation": {"source": "a calculated one from the Alexandria database", "space_group": "F-43m", "cell": {"a": 10.591}, "sites": [["Ca", "16e", 0.1448, 0.1448, 0.1448], ["Ca", "16e", 0.6075, 0.6075, 0.6075], ["P", "4a", 0, 0, 0], ["N", "16e", 0.3772, 0.3772, 0.3772]]}}, "notes_on_the_results": {"notes": ["The hull is built from a list of measured and predicted phases of these elements, in the same method. Most of those were relaxed by a learned potential and then loosely by DFT, which in a few left the potential's cell as it was. Unlike the crystal, the competing phases and elements weren't searched for opposed orders of spins that no one atom holds, which could lower some of them.", "Through its 1 P and 3 N, Ca1 shares edges with 3 Ca, and corners with 12 Ca (Ca–N/P–Ca 100 to 178°). Through its 3 N, Ca2 shares edges with 3 Ca, and corners with 9 Ca (Ca–N–Ca 100 to 178°).", "Each spin is spread over several atoms or lies between them. The spin density's absolute value adds up to 0.95 μB per formula unit, and the moments within atomic spheres, without their signs, to 0.10. The state that counts as parallel spins has a net moment of 1.00 μB per formula unit."]}, "run_times": {"relaxation_and_ground_state": ["The learned potential PET-MAD, first guess at the structure, which DFT may not use (13 atoms): 16 s on 4 vCPUs (AMD EPYC).", "r²SCAN single point, 8 runs: from 12 s (13 atoms, 4×4×4 k-mesh, light settings) to 53 s (26 atoms, 32 k-points, spin-polarised, light settings) on 4 vCPUs (Intel Xeon), summing to 3.7 min.", "r²SCAN relaxation (13 atoms, 4×4×4 k-mesh, spin-polarised, 4 steps): 14 s on 16 vCPUs (Intel Xeon).", "r²SCAN single point, 14 runs (spin-polarised): from 17 s (13 atoms, 16 k-points, light settings) to 2.9 min (26 atoms, 216 k-points) on 4 vCPUs, summing to 15 min.", "r²SCAN single point with band energies, 2 runs (26 atoms, 64 k-points, bands at 64 k-points, spin-polarised): 5.6 to 7.3 min each on 4 vCPUs (Intel Xeon).", "Together these used 2.2 vCPU-hours."]}}